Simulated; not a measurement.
{"title": "Diffusion of O through Nb₂N, as an interstitial", "series": ["Light impurities in Nb₂N, between the sites", "O in conducting nitrides, between the sites"], "method": "Plane-wave PAW DFT in VASP 6.6.1, in a neutral periodic cell of the ideal crystal, of fixed size, with no spin–orbit coupling. The supercells have no spin, though PBEsol tested the guest's main structures for a moment. The learned potentials PET-OMat-S 1.0 and PET-MAD-S 1.6 proposed structures and shaped the optimiser's steps, and give none of the values. r²SCAN relaxed them with quicker settings: a coarse 2×2×2 k-mesh, a smearing of 0.2 eV, a cutoff of 400 eV, and softer PAW datasets, some with fewer semicore shells. Those also gave the guest's force constants, by central differences with the host held still. Its final energies are single points at 500 eV, with the recommended or harder datasets, on a 5×5×5 mesh in the coarse mesh's density (Harris's energy), extrapolated from a smearing of 0.1 eV to none. For those each structure was given any symmetry that it had within 0.1 Å, and stretched to those datasets' lattice, which was relaxed at 800 eV. r²SCAN+rVV10, PBEsol and RPBE gave single points at those structures on the coarse mesh, stretched to each one's own lattice (for r²SCAN+rVV10 only to first order, by the pressure), and take r²SCAN's correction for the mesh and its force constants. Each relaxed its own gases and elements.", "search": "Between them the potentials found 32 forms and tried 138 paths. r²SCAN's runs on those that could matter numbered 51 for single points, 3 for relaxations and 2 for searches for saddles. Each new saddle that converged was followed down to its ends. Twenty random cases were searched again, harder and from another seed but with the same potentials. They gave no path that was over 0.02 eV (1%) lower. The guest may push out a host atom that stays near, but the crystal has no other defect. In a real film, grain boundaries are often much faster than the lattice.", "definitions": "A migration barrier is the highest saddle of the lowest path found on which the guest can travel without end in those directions, over its lowest form. Directions are on the conventional cell's three axes. The diffusivity is a lone interstitial's, from harmonic transition-state theory for each hop found, summed over the crystal's network of them. It counts only the guest's own vibrations, and leaves out the host's, tunnelling, recrossing, expansion, melting and changes of phase. The theory fails where a barrier is under a few kT, and an error of 0.1 eV is 0.75 decades at 400 °C. The activation energy and D₀ are those of the tangent to ln D against 1/kT. The permeability is the interstitials' steady flux times a film's thickness, with 1 bar of each named gas on one side and no guest on the other. It assumes a dilute solution, surfaces in equilibrium with the gases, and that no compound of the guest forms, so under a reactive gas it's only a coefficient, to be scaled down to the guest's real activity. A relaxation volume is the defect's swelling of the crystal at a fixed shape: the rise in the cell's pressure times its volume, over the bulk modulus for an even scaling of the perfect crystal. A free crystal's can differ much where the crystal is anisotropic or its atoms shift under pressure, and a small one even in sign. The strain energy is roughly what the even swelling would release, and hasn't been taken off.", "known_errors": "The main method was set against measurements of B, C, N or O in compounds: 1 of its activation energies was off by 8% (0.17 eV too high). That had too few cases for a verdict. Any other quantity here is unchecked. In tests, a still finer mesh moved barriers by up to 0.04 eV (3%) in eight cases, harder datasets at 600 eV by up to 0.01 eV (1%) in six, and a self-consistent density by as much in five. The fine mesh's own correction can be 0.2 eV (about 10%), so the path that the coarse one chose may not be quite the lowest. The cell's size wasn't tested. Relaxation volumes come from the coarse mesh, and were up to 12% off for five interstitials, and probably about 20% for copper's vacancy, though one doubtful test gave 50%. A hop that seemed to lie well under the highest had only one single point, which can miss its top.", "host": {"name": "Nb₂N", "structure": "ε-Fe₂N type, a hexagonal metal with half its octahedral holes filled", "space_group": "P-31m (162)", "r²SCAN lattice constants, Å": [5.302, 5.302, 4.974], "r²SCAN bulk modulus, under a uniform stretch with no relaxation, GPa": 272, "supercell": "108 sites, about 12 Å or more from their images", "formation energy, eV per atom": {"r²SCAN": -1.06, "r²SCAN+rVV10": -1.11, "PBEsol": -1.08, "RPBE": -0.82}, "r²SCAN mean Bader charges, e": {"Nb": 0.87, "N": -1.75}}, "traps": "In r²SCAN, the N vacancy binds this guest by 1.74 eV. In r²SCAN, the Nb vacancy binds this guest by 1.18 eV. Such traps lower the effective diffusivity, but not the steady permeation by interstitials.", "values": {"migration barrier within the (0 0 1) plane, eV": {"static": {"r²SCAN": 1.73, "r²SCAN+rVV10": 1.77, "PBEsol": 1.88, "RPBE": 1.57}, "with zero-point energies": {"r²SCAN": 1.7, "r²SCAN+rVV10": 1.75, "PBEsol": 1.86, "RPBE": 1.55}}, "migration barrier in all three dimensions, eV": {"static": {"r²SCAN": 2.7, "r²SCAN+rVV10": 2.75, "PBEsol": 2.82, "RPBE": 2.46}, "with zero-point energies": {"r²SCAN": 2.7, "r²SCAN+rVV10": 2.75, "PBEsol": 2.82, "RPBE": 2.46}}, "agreement": "r²SCAN, r²SCAN+rVV10, PBEsol and RPBE put the lowest static barrier from 1.57 to 1.88 eV, a spread of 18% of r²SCAN's value.", "diffusivity in the fastest direction": {"direction, in r²SCAN at 400 °C": "within the (0 0 1) plane", "log₁₀ D, with D in m²/s": {"100 °C": {"r²SCAN": -29.3, "r²SCAN+rVV10": -30.0, "PBEsol": -31.4, "RPBE": -27.3}, "400 °C": {"r²SCAN": -19.0, "r²SCAN+rVV10": -19.3, "PBEsol": -20.1, "RPBE": -17.8}, "800 °C": {"r²SCAN": -14.1, "r²SCAN+rVV10": -14.4, "PBEsol": -14.9, "RPBE": -13.4}}, "activation energy at 400 °C, eV": {"r²SCAN": 1.73, "r²SCAN+rVV10": 1.77, "PBEsol": 1.88, "RPBE": 1.57}, "log₁₀ D₀ at 400 °C, with D₀ in m²/s": {"r²SCAN": -6.0, "r²SCAN+rVV10": -6.0, "PBEsol": -6.0, "RPBE": -6.0}}, "diffusivity in the slowest direction": {"direction, in r²SCAN at 400 °C": "along [0 0 1]", "log₁₀ D, with D in m²/s": {"100 °C": {"r²SCAN": -42.4, "r²SCAN+rVV10": -43.2, "PBEsol": -44.1, "RPBE": -39.2}, "400 °C": {"r²SCAN": -26.2, "r²SCAN+rVV10": -26.6, "PBEsol": -27.1, "RPBE": -24.4}, "800 °C": {"r²SCAN": -18.6, "r²SCAN+rVV10": -18.9, "PBEsol": -19.2, "RPBE": -17.5}}, "activation energy at 400 °C, eV": {"r²SCAN": 2.7, "r²SCAN+rVV10": 2.76, "PBEsol": 2.82, "RPBE": 2.46}, "log₁₀ D₀ at 400 °C, with D₀ in m²/s": {"r²SCAN": -5.9, "r²SCAN+rVV10": -5.9, "PBEsol": -5.9, "RPBE": -5.9}}, "log₁₀ of the permeability in the fastest direction, in atoms m⁻¹ s⁻¹": {"under O₂": {"100 °C": {"r²SCAN": 30.3, "r²SCAN+rVV10": 31.7, "PBEsol": 27.1, "RPBE": 21.2}, "400 °C": {"r²SCAN": 24.6, "r²SCAN+rVV10": 25.4, "PBEsol": 22.9, "RPBE": 19.5}, "800 °C": {"r²SCAN": 22.0, "r²SCAN+rVV10": 22.5, "PBEsol": 20.9, "RPBE": 18.8}}, "under H₂O and H₂": {"100 °C": {"r²SCAN": 2.1, "r²SCAN+rVV10": 3.4, "PBEsol": -3.2, "RPBE": -5.6}, "400 °C": {"r²SCAN": 10.1, "r²SCAN+rVV10": 10.9, "PBEsol": 7.2, "RPBE": 5.9}, "800 °C": {"r²SCAN": 14.0, "r²SCAN+rVV10": 14.5, "PBEsol": 12.2, "RPBE": 11.3}}}}, "the lowest form, in r²SCAN": {"form": "The guest lies 2.17 Å from the nearest site, which is one of Nb.", "guest's nearest atoms' distances, Å": {"Nb": [2.21, 2.21, 2.21, 2.21, 2.21, 2.21], "N": [2.61, 2.61]}, "guest's Bader charge, e": -1.37, "guest's Bader volume, Å³": 8.6, "quanta of the guest's vibrations, meV": [49, 49, 63], "relaxation volume, Å³": 2.9, "strain energy of the fixed cell, eV": 0.0, "atoms around the guest (x y z from it, Å)": "Nb 0.87 1.55 -1.30; Nb -0.91 -1.53 1.30; Nb 1.78 -0.02 1.30; Nb -0.87 1.55 1.30; Nb -1.78 -0.02 -1.30; Nb 0.91 -1.53 -1.30; N 0.00 0.00 -2.61; N 0.00 0.00 2.61; N 2.63 1.52 0.00; N 0.00 -3.04 0.00; N -2.63 1.52 0.00"}, "the highest saddle for travel within the (0 0 1) plane, in r²SCAN": {"on a hop in which": "the guest moves 1.74 Å", "form": "The guest lies 1.55 Å from the nearest site, which is one of Nb.", "guest's nearest atoms' distances, Å": {"Nb": [2.0, 2.01, 2.24, 2.55]}, "guest's Bader charge, e": -1.3, "guest's Bader volume, Å³": 9.9, "quanta of the guest's vibrations across the path, meV": [34, 87], "relaxation volume, Å³": 6.5, "strain energy of the fixed cell, eV": 0.02, "atoms around the guest (x y z from it, Å)": "Nb -1.09 0.41 1.63; Nb 1.38 0.40 -1.40; Nb -1.59 -1.15 -1.08; Nb 1.84 -1.15 1.34; N -2.59 0.40 0.10; N 0.14 -1.17 -2.40; Nb -1.63 1.95 -1.09; N 2.81 0.41 0.18; N 0.11 -1.17 2.63; Nb 1.90 1.97 1.36; N 0.13 1.93 -2.38; Nb 1.02 -2.75 -1.16; Nb -0.77 -2.75 1.40; N 0.12 1.94 2.64"}, "the highest saddle for travel in all three dimensions, in r²SCAN": {"on a hop in which": "the guest moves 1.81 Å", "form": "The guest lies 1.77 Å from the nearest site, which is one of Nb.", "guest's nearest atoms' distances, Å": {"Nb": [1.99, 1.99, 2.03, 2.51], "N": [2.39, 2.39, 2.43]}, "guest's Bader charge, e": -1.24, "guest's Bader volume, Å³": 8.8, "quanta of the guest's vibrations across the path, meV": [79, 82], "relaxation volume, Å³": 7.7, "strain energy of the fixed cell, eV": 0.03, "atoms around the guest (x y z from it, Å)": "Nb -0.32 -1.71 0.98; Nb -0.32 1.71 0.98; Nb 0.87 0.00 -1.83; N 1.68 1.62 -0.49; N 1.68 -1.62 -0.49; N -1.09 0.00 2.17; Nb 2.38 0.00 0.81; Nb -2.90 0.00 0.88; Nb -1.96 -1.57 -1.72; Nb -1.96 1.57 -1.72; N -1.06 0.00 -2.91; N -1.07 3.11 -0.45; N -1.07 -3.11 -0.45; Nb 0.71 0.00 3.36"}, "path": {"about": "These hops can be repeated without end, with any steps between forms that differ by under 0.35 Å, which are taken to have no barrier and aren't listed. Energies here are r²SCAN's with the quicker settings, which can be 0.1 eV or more off, over form A, which is the lowest. A form with no energy wasn't fully relaxed in DFT, and its shape may be a learned potential's.", "forms": {"A": {"energy, eV": 0.0, "form": "The guest lies 2.17 Å from the nearest site, which is one of Nb.", "guest's nearest atoms' distances, Å": {"Nb": [2.21, 2.21, 2.21, 2.21, 2.21, 2.21], "N": [2.61, 2.61]}}, "B": {"energy, eV": null, "form": "The guest lies 1.6 Å from the nearest site, which is one of Nb.", "guest's nearest atoms' distances, Å": {"Nb": [2.0, 2.01, 2.08, 2.08], "N": [2.34, 2.57, 2.57]}}}, "hops": [{"from": "A", "to": "B", "in which": "the guest moves 1.74 Å", "top, eV": 1.64}, {"from": "B", "to": "A", "in which": "the guest moves 1.74 Å", "top, eV": 1.64}]}, "run_times": ["a perfect crystal, relaxed in r²SCAN in VASP, 3 runs (1 to 9 atoms): 56 to 1,319 s each on 32 vCPUs (AMD EPYC, Intel Xeon).", "a perfect crystal, relaxed in PBEsol in VASP, 2 runs (1 to 9 atoms): 43 to 867 s each on 32 vCPUs (AMD EPYC).", "a perfect crystal, relaxed in RPBE in VASP, 2 runs (1 to 9 atoms): 41 to 990 s each on 32 vCPUs (AMD EPYC).", "a perfect crystal, relaxed in r²SCAN+rVV10 in VASP, 2 runs (1 to 9 atoms): 102 to 2,214 s each on 32 vCPUs (AMD EPYC, Intel Xeon).", "a reference gas, relaxed in r²SCAN in VASP, with its vibrations, 4 runs (2 to 3 atoms): 197 to 478 s each on 16 vCPUs (AMD EPYC).", "a reference gas, relaxed in PBEsol in VASP, with its vibrations, 4 runs (2 to 3 atoms): 131 to 297 s each on 16 vCPUs (AMD EPYC, Intel Xeon).", "a reference gas, relaxed in RPBE in VASP, with its vibrations, 4 runs (2 to 3 atoms): 90 to 297 s each on 16 vCPUs (AMD EPYC, Intel Xeon).", "a reference gas, relaxed in r²SCAN+rVV10 in VASP, with its vibrations, 4 runs (2 to 3 atoms): 550 to 1,448 s each on 16 vCPUs (AMD EPYC).", "single points in r²SCAN and r²SCAN+rVV10 in VASP, with Bader charges by critic2, and r²SCAN's levels on the fine mesh, 4 runs (108 to 109 atoms): 3,789 to 10,878 s each on 32 vCPUs (AMD EPYC, Intel Xeon).", "a PBEsol single point in VASP, on the coarse mesh, 4 runs (108 to 109 atoms): 798 to 1,116 s each on 16 vCPUs (AMD EPYC, Intel Xeon).", "a RPBE single point in VASP, on the coarse mesh, 4 runs (108 to 109 atoms): 891 to 1,705 s each on 16 vCPUs (AMD EPYC).", "a search for forms and paths with the learned potential PET-OMat-S 1.0, which only proposes structures (109 atoms): 822 s on 8 vCPUs (AMD EPYC).", "a search for forms and paths with the learned potential PET-MAD-S 1.6, which only proposes structures (109 atoms): 1,539 s on 8 vCPUs (AMD EPYC).", "the choice of the next runs, with any further paths from the learned potential PET-OMat-S 1.0, 5 runs: 2 to 5 s each on 4 vCPUs (AMD EPYC, Intel Xeon).", "a r²SCAN single point in VASP, to screen a proposed structure, 51 runs (109 atoms): 575 to 2,121 s each on 16 vCPUs (AMD EPYC, Intel Xeon).", "a r²SCAN relaxation in VASP, with the guest's force constants, 3 runs (109 atoms): 2,089 to 4,795 s each on 32 vCPUs (AMD EPYC, Intel Xeon).", "a r²SCAN search for a saddle in VASP, with the guest's force constants and a descent to its ends, 2 runs (109 atoms): 5,663 to 6,978 s each on 32 vCPUs (Intel Xeon).", "PBEsol single points in VASP, with and without spin, 2 runs (109 atoms): 1,908 to 3,497 s each on 16 vCPUs (AMD EPYC)."]}